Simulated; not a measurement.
{"formula": "RbAg3Te2", "space_group": "C2/m", "property": "surface energy and band edges", "of": {"face": "(0 0 1)", "termination": "Rb, with Te at 1.48 Å beneath it as cut"}, "method": {"name": "r²SCAN+rVV10 on a slab, with HSE06 for the band edges that are marked so", "program": "dft", "known_error": "In our tests on ten faces, ionisation energies were on average 0.4 eV off in HSE06 and 0.8 in r²SCAN, and up to 1.1 and 1.7 too low (MgO), and seven faces' affinities 0.3 and 0.4 eV off on average, and up to 0.9 and 1.2; the surface energy is untested."}, "notes": ["The cut breaks 15.1 Rb–Te (3.68 to 3.77 Å) bonds per nm², for the two new faces together.", "The slab is bare and stoichiometric. A learned potential (PET-OMat) chose its cut and starting positions, from which r²SCAN+rVV10 relaxed it, with its middle held. A reconstruction may have been missed.", "The values leave out spin–orbit coupling.", "The remaining notes are on the crystal's structure and ground state.", "r²SCAN+rVV10 puts Cu's and Ag's filled d levels too high, so such a compound's gap is typically 0.6 to 1.1 eV too narrow, and can close."], "structure": {"cell": {"a": 17.41, "b": 4.559, "c": 9.2, "beta": 112.73}, "sites": [["Rb", "4i", 0.1348, 0, 0.0473], ["Ag", "4i", 0.0613, 0, 0.4134], ["Ag", "4i", 0.3078, 0, 0.5408], ["Ag", "4i", 0.4144, 0, 0.3751], ["Te", "4i", 0.2019, 0, 0.7035], ["Te", "4i", 0.4781, 0, 0.7779]], "relaxed_in": "r²SCAN+rVV10", "starting_structure": "a measured one from the Crystallography Open Database", "slab": {"atoms": 36, "thickness_A": 25.5, "surface_cell": {"a": 4.56, "b": 9.0, "gamma": 104.7}}}, "values": {"surface_energy_J_per_m2": 0.33, "ionisation_energy_eV": 2.68, "electron_affinity_eV": 2.1, "ionisation_energy_hse06_eV": 2.9, "electron_affinity_hse06_eV": 1.94, "gap_at_face_eV": 0.58, "tensile_surface_stress_averaged_over_directions_N_per_m": 0.0, "outer_atoms_move_out_from_slab_middle_A": {"Rb": -0.42}}, "ground_state": {"method": "r²SCAN+rVV10", "program": "dft", "energy_above_hull_meV_per_atom": 0, "magnetic_order": "none"}, "run_times": {"this_property": ["The learned potential PET-OMat, first guess at the structure, which DFT may not use (12 atoms): 9 s on 4 vCPUs (AMD EPYC).", "The learned potential PET-OMat, screening and relaxations of candidate slabs, 3 runs (at most 128 atoms): from 71 s (1 face) to 7.1 min (18 faces) on 16 vCPUs, summing to 10 min.", "r²SCAN+rVV10 relaxation in a fixed cell (24 atoms, 15 k-points, cell with vacuum, 7 steps): 90 s on 4 vCPUs (Intel Xeon 6975P-C).", "r²SCAN+rVV10 single point, 3 runs: from 23 s (12 atoms, 108 k-points) to 92 s (24 atoms, 28 k-points, cell with vacuum) on 4 vCPUs, summing to 2.8 min.", "r²SCAN+rVV10 relaxation in a fixed cell, 4 runs (cell with vacuum): from 56 s (60 atoms, 6 k-points, 5 steps) to 3.7 min (96 atoms, 6 k-points, 7 steps) on 16 vCPUs (Intel Xeon), summing to 8.0 min.", "r²SCAN+rVV10 relaxation in a fixed cell (36 atoms, 9 k-points, cell with vacuum, 5 steps): 5 s on one H100 GPU.", "r²SCAN+rVV10 single point, 7 runs: from 18 s (12 atoms, 120 k-points) to 3.6 min (96 atoms, 8 k-points, cell with vacuum) on 16 vCPUs (Intel Xeon), summing to 9.1 min.", "r²SCAN+rVV10 single point, 2 runs (cell with vacuum): 38 s (24 atoms, 8 k-points) and 92 s (36 atoms, 12 k-points) on 4 vCPUs (Intel Xeon).", "r²SCAN+rVV10 single point with band energies, 3 runs (cell with vacuum): from 2.1 min (36 atoms, 28 k-points, bands at 26 k-points) to 5.0 min (96 atoms, 8 k-points, bands at 14 k-points) on 16 vCPUs (Intel Xeon), summing to 9.3 min.", "r²SCAN+rVV10 single point with band energies, 2 runs (12 atoms, bands at 1 k-point): 24 s (48 k-points) and 31 s (80 k-points) on 4 vCPUs (Intel Xeon).", "HSE06 single point with band energies (12 atoms, 48 k-points, bands at 1 k-point): 74 s on 16 vCPUs (Intel Xeon).", "HSE06 single point (12 atoms, 48 k-points): 3.3 min on 16 vCPUs (AMD EPYC).", "HSE06 single point, 3 runs (cell with vacuum): from 95 s (24 atoms, 8 k-points) to 4.8 min (60 atoms, 2 k-points) on 16 vCPUs (Intel Xeon), summing to 9.4 min.", "Together these used 14 vCPU-hours and 5 s of an H100.", "These runs were for 3 cuts of its faces together."]}}